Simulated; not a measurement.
{"formula": "Ge2TeS", "space_group": "P2_1/m", "property": "surface energy and band edges", "of": {"face": "(0 0 1)", "terminations": ["Te, with Ge at 0.50 Å beneath it as cut", "S, with Ge at 0.77 Å beneath it as cut"]}, "method": {"name": "r²SCAN on a slab, with HSE06 for the band edges that are marked so", "program": "dft", "known_error": "In our tests on ten faces, ionisation energies were on average 0.4 eV off in HSE06 and 0.8 in r²SCAN, and up to 1.1 and 1.7 too low (MgO), and seven faces' affinities 0.3 and 0.4 eV off on average, and up to 0.9 and 1.2; the surface energy is untested."}, "notes": ["The cut breaks 8.3 Ge–S (3.12 Å) bonds per nm², besides 8.3 Ge–Te (3.40 Å) contacts, for the two new faces together.", "The slab's two sides differ, so its energy and stress are their means, and any pair of numbers is in the order of the terminations.", "The slab is bare and stoichiometric. A learned potential (PET-OMat) chose its cut and starting positions, from which r²SCAN relaxed it, with its middle held. A reconstruction may have been missed.", "The values leave out spin–orbit coupling."], "caution": "Some of these results are doubtful; see the notes after them.", "structure": {"cell": {"a": 5.981, "b": 4.016, "c": 8.498, "beta": 98.33}, "sites": [["Ge", "2e", 0.226, 0.25, 0.4589], ["Ge", "2e", 0.2253, 0.25, 0.9159], ["Te", "2e", 0.7213, 0.25, 0.8564], ["S", "2e", 0.8316, 0.25, 0.3676]], "relaxed_in": "r²SCAN", "starting_structure": "a calculated one from the Alexandria database", "slab": {"atoms": 24, "thickness_A": 25.2, "surface_cell": {"a": 4.02, "b": 5.98, "gamma": 90.0}}}, "values": {"mean_surface_energy_J_per_m2": 0.15, "ionisation_energy_eV": [4.65, 4.81], "electron_affinity_eV": [4.06, 4.22], "ionisation_energy_hse06_eV": [4.79, 4.92], "electron_affinity_hse06_eV": [3.94, 4.07], "mean_tensile_surface_stress_averaged_over_directions_N_per_m": 0.3, "outer_atoms_move_out_from_slab_middle_A": [{"Te": 0.03}, {"S": 0.07}]}, "ground_state": {"method": "r²SCAN", "program": "dft", "energy_above_hull_meV_per_atom": 106, "magnetic_order": "none"}, "notes_on_the_results": {"notes": ["The face is weakly bound and r²SCAN lacks long-range dispersion forces, so its surface energy may be too low.", "The final run, on a finer mesh than the relaxation's, leaves forces of up to 0.08 eV/Å, so the moves are rough.", "The remaining notes are on the crystal's structure and ground state.", "Without spin–orbit coupling, a narrow gap in r²SCAN of a compound of Sb, Te, Hg or Tl can be too wide as well as too narrow."]}, "run_times": {"this_property": ["The learned potential PET-OMat, first guess at the structure, which DFT may not use (8 atoms): 10 s on 4 vCPUs (AMD EPYC).", "The learned potential PET-OMat, screening and relaxations of candidate slabs, 4 runs (at most 128 atoms): from 35 s (1 face) to 2.2 min (14 faces) on 16 vCPUs, summing to 4.9 min.", "r²SCAN relaxation in a fixed cell, 9 runs (cell with vacuum): from 19 s (16 atoms, 24 k-points, 6 steps) to 89 s (48 atoms, 8 k-points, 11 steps) on 16 vCPUs (AMD EPYC), summing to 5.7 min.", "r²SCAN single point, 10 runs (cell with vacuum): from 12 s (24 atoms, 21 k-points) to 33 s (48 atoms, 15 k-points) on 16 vCPUs (AMD EPYC), summing to 3.3 min.", "r²SCAN single point, 7 runs: from 8 s (8 atoms, 140 k-points) to 27 s (24 atoms, 8 k-points, cell with vacuum) on 4 vCPUs (AMD EPYC), summing to 2.0 min.", "r²SCAN single point with band energies, 4 runs (cell with vacuum): from 33 s (32 atoms, 21 k-points, bands at 21 k-points) to 65 s (48 atoms, 15 k-points, bands at 22 k-points) on 16 vCPUs (AMD EPYC), summing to 3.0 min.", "r²SCAN single point with band energies, 2 runs (8 atoms, bands at 1 k-point): 7 s (80 k-points) and 8 s (105 k-points) on 4 vCPUs (AMD EPYC).", "HSE06 single point with band energies (8 atoms, 80 k-points, bands at 10 k-points): 34 s on 16 vCPUs (Intel Xeon).", "HSE06 single point, 3 runs (cell with vacuum): from 24 s (16 atoms, 12 k-points) to 61 s (24 atoms, 8 k-points) on 16 vCPUs (AMD EPYC), summing to 2.4 min.", "Together these used 5.5 vCPU-hours.", "These runs were for 5 cuts of its faces together."]}}